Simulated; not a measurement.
{"formula": "TmCo2B2C", "space_group": "I4/mmm", "property": "electron–phonon coupling and superconductivity", "method": {"name": "An attempt at harmonic phonons and their coupling to the electrons by linear response in r²SCAN, without spin–orbit coupling, and then at the isotropic Eliashberg equations, with an assumed μ* of 0.13, the conventional value (arXiv:cond-mat/9604124), which we take at the phonons' root mean square energy", "program": "our DFT code", "known_error": "In our tests on 39 superconductors it gave 0.3 to 5.5 times the measured transition temperature, and typically 1.3 times, on 20 its λ was typically 1.5 times the value inferred from experiment, and a few metals that hardly superconduct, or don't, got transitions of up to 12 K, but no crystal in those tests has 4f moments."}, "notes": ["The 4f moments of Tm, which would break the pairs and could remove any transition, are left out.", "The remaining notes are on the crystal's structure and ground state.", "Tm is calculated as trivalent, with its 4f electrons held in the core, so their moment and levels are left out. Its PAW file is pslibrary's, regenerated with an added f projector that was set by agreement with VASP.", "r²SCAN puts the magnetic metals Cr, Fe and Co too low in energy beside many of their compounds, so one that has been made can seem unstable, most of all where that element is among its competing phases.", "r²SCAN can give a metal moments that are too large, or that the real one lacks, and can choose the wrong order."], "caution": "Some of these results are doubtful; see the notes after them.", "values": {"electron_phonon_coupling_lambda": null, "superconducting_temperature_without_4f_moments_K": null}, "structure": {"cell": {"a": 3.442, "c": 10.607}, "sites": [["Tm", "2a", 0, 0, 0], ["Co", "4d", 0, 0.5, 0.25], ["B", "4e", 0, 0, 0.3588], ["C", "2b", 0, 0, 0.5]], "relaxed_in": "r²SCAN", "starting_structure": "a calculated one from the Materials Project"}, "ground_state": {"method": "r²SCAN", "program": "our DFT code", "energy_above_hull_meV_per_atom": 22, "magnetic_order_without_4f_moments": "antiferromagnetic"}, "notes_on_the_results": {"notes": ["No value is given. The ground state has moments, which a run in PBEsol didn't keep, and this calculation is of the crystal without them.", "The run's numbers follow all the same. They may be far off.", "Our DFT code relaxed the crystal again in r²SCAN, where its volume is 1.2% smaller and its cell's proportions change by 2%. Linear response gave its harmonic phonons and their coupling to the electrons, on a mesh that stands for a supercell 14 Å wide. The electrons' smearing of 0.4 eV, with which the phonons were calculated, can hide a weak charge-density wave. For the sums over the Fermi surface, the phonons and their coupling were interpolated onto a much denser mesh.", "Coupling: λ = 0.32, with 0.57 states per eV per atom at r²SCAN's Fermi level. The phonons that couple have a logarithmic mean of 27.8 meV and a root mean square of 40.7 meV, so λ⟨ω²⟩ = 521 meV². That product goes inversely as the mass of the atoms that move, so it weighs light atoms most, and compares the strength of scattering only between crystals of like masses. The highest phonon is 154.2 meV.", "Phonons under 29.0 meV give half of λ. By wavevector, the 34% of the zone that couples most strongly gives half. The three lowest of the 18 branches give 16%. By the atoms that move, Tm gives 0.05, Co gives 0.19, B gives 0.06 and C gives 0.02.", "Transition: the isotropic Eliashberg equations give none down to 0.1 K with an assumed repulsion of μ* = 0.13, and 0.21 K with 0.10. The anisotropic equations, which let the gap vary over the Fermi surface as it can in a clean crystal, and follow the density of states away from the Fermi level, give 0.29 K.", "The coupling makes the electrons 1 + λ = 1.32 times as heavy, and with that their heat capacity over the temperature is γ = 10.55 mJ/(mol K²) per formula unit. The bands alone give a plasma energy of E = 3.8 eV and a Fermi speed of v = 0.32 × 10⁶ m/s, in the mean over directions. With no isotropic transition, no gap, penetration depth or coherence length is given.", "With an eighth of the points on the mesh for the Fermi surface, λ comes out 3% lower. The full mesh's density of states is within 3% of the converged one. The phonons' own mesh wasn't refined. At q = (0.5, 0, 0.5) in the reciprocal axes of the cell that is given, where a distortion would double the primitive cell, the phonons are merely interpolated, so an instability there could be missed."]}, "run_times": {"this_property": ["Our DFT code, r²SCAN single point, 2 runs (6 atoms): 6 s (147 k-points) and 15 s (1,600 k-points) on 4 vCPUs (Intel Xeon).", "Our DFT code, r²SCAN relaxation (6 atoms, 576 k-points, 6 steps): 11 s on 4 vCPUs (Intel Xeon).", "Our DFT code, r²SCAN DFPT electron–phonon coupling with its ground state, Boltzmann resistivity and Eliashberg equations (6 atoms, 256 k-points, 32-point q-mesh, 6,912-point fine k- and q-mesh): 27 min on 16 vCPUs (AMD EPYC).", "Together these used 7.2 vCPU-hours."]}}